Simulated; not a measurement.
{"formula": "Sr2CuO3", "space_group": "Immm", "property": "band gap and magnetic moments under pressure", "method": {"name": "r²SCAN, from cells of slightly less and more volume with the shape and atoms relaxed, at 0 K", "program": "dft", "known_error": "In our tests of r²SCAN on nine mostly stiff crystals without moments, the gap's dE/d ln V was on average 1.0 eV from the measured one and its dE/dP 7 meV per GPa, though a soft crystal's error per GPa can be many times that, and those tests say nothing of a magnet's slopes."}, "notes": ["The remaining notes are on the crystal's structure and ground state.", "r²SCAN can choose the wrong magnetic order, or give one to a crystal that really has none."], "caution": "Some of these results are doubtful; see the notes after them.", "values": {"gap_slope_with_pressure_meV_per_GPa": 2.3, "gap_slope_with_log_volume_eV": -0.24, "least_direct_gap_slope_with_log_volume_eV": -0.23, "log_moment_slope_with_log_volume": 0.1, "hydrostatic_bulk_modulus_GPa": 106}, "structure": {"cell": {"a": 3.51, "b": 3.915, "c": 12.639}, "sites": [["Sr", "4i", 0, 0, 0.3528], ["Cu", "2a", 0, 0, 0], ["O", "2d", 0.5, 0, 0.5], ["O", "4i", 0, 0, 0.1544]], "relaxed_in": "r²SCAN", "starting_structure": "a measured one from the Crystallography Open Database"}, "ground_state": {"method": "r²SCAN", "program": "dft", "energy_above_hull_meV_per_atom": 0, "band_gap_eV": 1.14, "magnetic_order": "antiferromagnetic"}, "notes_on_the_results": {"notes": ["With 2% less and more volume (steps of 0.02 in ln V), and the shape and atoms relaxed, in the same magnetic order, the pressure changes by +2.22 and −2.03 GPa, which is a bulk modulus of 106 GPa. Each 1% of volume changes a by 0.47%, b by 0.28% and c by 0.25%.", "The r²SCAN gap changes by +4 meV when squeezed and by −6 meV when stretched, so dE/d ln V is −0.24 eV and dE/dP is 2.3 meV per GPa.", "The least direct gap changes by +4 meV when squeezed and by −5 meV when stretched, so its dE/d ln V is −0.23 eV and its dE/dP is 2.2 meV per GPa.", "The integral of the spin density's size, which is 0.13 μB per atom, changes by −0.28% when squeezed and by +0.13% when stretched, so d ln m/d ln V is 0.10.", "A slope of under 1 eV in the volume is within the method's error, so even its sign is unsure.", "The remaining notes are on the crystal's structure and ground state.", "Without a U, the gap in r²SCAN of a compound with moments on an open d shell can be several times too narrow."]}, "run_times": {"this_property": ["r²SCAN relaxation in a fixed cell, 7 runs (12 atoms, 240 k-points, spin-polarised): from 19 s (1 step) to 2.3 min (5 steps) on 16 vCPUs (AMD EPYC), summing to 6.4 min.", "r²SCAN single point with band energies, 3 runs (12 atoms, 240 k-points, bands at 68 k-points, spin-polarised): 10 to 16 s each on 16 vCPUs (AMD EPYC), summing to 37 s.", "Together these used 1.9 vCPU-hours."]}}